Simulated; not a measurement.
{"material": "amorphous SiO₂/largely crystalline HfO₂ with an oxide layer of 75% Sn and 25% W", "family": "dipole layers between amorphous silica and largely crystalline hafnia", "design": {"dopant": "Sn", "codopant": "W", "share": 25}, "added_cations_1e14_per_cm2": {"Sn": 5.44, "W": 1.81}, "method": "Learned potentials made this structure. NEP89 quenched the two films, and PET-MAD relaxed them, and then, with every mass set to 25 u, melted the middle of the stack at 5000 K, held it at 3200 K for 4.5 ps, cooled it to 1400 K in 9 ps and then to 100 K, and relaxed it. r²SCAN at 500 eV (PAW, Γ point, dipole correction) then relaxed it for up to 12 steps, towards 0.12 eV/Å. Atoms tagged 0 stayed where the potentials put them, and those tagged 2 moved as one body. The undoped stacks' and crystalline oxides' values were calculated beforehand in the DFT code, with the same PAW files. A threshold shift is the vacuum step of a blank, which is the same stack with a layer of HfO₂, less this stack's.", "check_against_measurements": "This method missed its check: for six elements, differences between mean shifts were 0.32 V off, where 0.25 was allowed and predicting no change gives 0.44. That supports a large change's direction, and not its size. The other quantities are unchecked. No measured shift was compared for Sn. No measured shift was compared for W.", "limits": "There is no silicon channel, gate metal or fixed charge, and the layer was put at the interface by hand. The potentials have no explicit long-range electrostatics. PET-MAD's energies favour large dipoles more than r²SCAN's do, so it probably exaggerates differences between layers. The slab's free faces can set its gap. The melt's height is fixed by an assumed volume for each oxide, which the added thickness mostly repeats.", "note": "This is one small glass. Its step scatters from glass to glass by 0.6 to 1.2 V, depending on the layer, so only the mean of many is a prediction. A state's shares are as the DFT code divides it among the atoms, and another division would give other shares.", "zero_of_the_shifts": "The blank only adds HfO₂ to HfO₂, which should shift nothing, yet its vacuum step lies 0.26 ± 0.05 V from that of the stack with no layer, for an unknown cause. So the zero of these shifts is unsure by about that much, and those from the blank were mostly more negative than the measured ones. This layer's mean shift is negative from the blank and positive from the stack with no layer, so the calculation doesn't show which way it moves a threshold.", "threshold_shift_of_all_cells_V": {"mean": -0.111, "standard_error": 0.076, "cells": 116, "mean_from_the_stack_with_no_layer": 0.153}, "left_out_of_the_mean_because": "the gap was under 0.2 eV", "r2SCAN": {"vacuum_step_hafnia_less_silica_eV": -1.401, "slab_gap_eV": 0.02, "highest_filled_state_shares": {"O": 0.87, "Si": 0.0, "Hf": 0.04, "Sn": 0.09, "W": 0.0}, "lowest_empty_state_shares": {"O": 0.96, "Si": 0.0, "Hf": 0.03, "Sn": 0.01, "W": 0.0}, "threshold_shift_V": -0.598, "largest_force_left_eV_per_angstrom": 0.12, "dopants": {"Sn": {"effective_coordination_number": 4.25, "oxygen_bond_angstrom": 2.02, "share_of_its_oxygens_on_Si": 0.24, "share_of_its_oxygens_on_Hf": 0.57}, "W": {"effective_coordination_number": 4.46, "oxygen_bond_angstrom": 1.826, "share_of_its_oxygens_on_Si": 0.0, "share_of_its_oxygens_on_Hf": 0.67}}, "Si_O_Si_bridges": 45, "oxygens_on_one_Si": 6, "O_O_bonds": 0}, "structure_from_the_learned_potentials": {"cell_angstrom": [10.5, 10.5, 30.0], "elements": "O O O O Si O O Si O O O Si O O Si O O Si O O O O O O O O O O Si O Si O Si O O Si O Si O O O O Si O Si O O Si O O Si Si Si O O Si O O O O O Si Si O Si Si O Si Si Si O O O O O O O O O O O Hf Hf O Hf Hf O O O O O O O O O O O O O Hf O Hf O Hf O O O Hf O O O O Hf O O O O O Hf O Hf O Hf Hf Hf Hf Hf Hf Hf Hf O O O Hf Hf O O Hf O O O Hf O Hf Sn O O O W O Sn Sn O O O O O Sn W Sn O O O O O O O O O Sn", "tags": "10111101010011110011001101001001100010001001010101010111000000010100100111211111222121211122212122222212121112221111221211211111212212222222111211111111111111111111111111", "positions_angstrom": [[1.48, 2.009, 9.921], [8.316, 8.392, 5.534], [4.221, 6.973, 11.572], [2.514, 0.565, 11.836], [2.766, 1.893, 10.928], [8.212, 4.27, 11.904], [6.318, 6.711, 5.355], [3.761, 3.706, 13.051], [1.421, 1.264, 5.609], [4.113, 1.589, 10.074], [6.534, 1.057, 6.034], [5.37, 5.598, 6.047], [4.231, 9.427, 10.326], [4.337, 5.135, 9.706], [7.432, 9.976, 11.157], [0.228, 4.966, 12.142], [9.181, 1.003, 5.675], [1.27, 0.757, 8.906], [8.44, 0.594, 11.724], [10.159, 2.352, 12.328], [0.269, 9.429, 5.81], [5.67, 9.144, 5.842], [6.823, 9.111, 12.34], [3.181, 7.404, 9.188], [2.613, 5.385, 7.65], [4.972, 4.498, 12.281], [7.86, 4.992, 8.211], [8.038, 2.604, 7.392], [4.981, 5.608, 11.126], [3.978, 0.631, 5.81], [2.709, 4.539, 6.266], [8.993, 6.156, 10.146], [3.458, 8.058, 10.656], [3.137, 3.019, 6.563], [5.168, 0.045, 8.107], [8.206, 8.943, 8.434], [1.102, 9.959, 9.829], [0.126, 0.5, 6.192], [1.202, 4.577, 5.673], [2.591, 0.856, 7.979], [2.821, 3.205, 11.817], [9.595, 8.329, 7.855], [6.825, 8.054, 6.116], [6.502, 6.055, 10.879], [2.78, 1.459, 6.478], [6.363, 0.387, 10.371], [8.992, 4.563, 5.872], [7.987, 5.799, 11.381], [10.44, 6.802, 5.881], [4.269, 2.444, 13.921], [10.389, 5.257, 6.354], [1.487, 9.888, 11.421], [3.793, 6.082, 8.49], [0.217, 10.097, 12.368], [9.71, 3.679, 9.975], [9.672, 0.841, 12.712], [3.939, 5.173, 5.378], [8.042, 10.459, 7.868], [7.034, 8.044, 7.745], [0.086, 0.824, 7.805], [4.993, 6.322, 7.447], [9.786, 8.22, 6.24], [7.77, 4.099, 6.861], [8.152, 9.005, 10.034], [9.235, 4.966, 9.08], [4.932, 0.241, 9.692], [6.305, 4.276, 6.203], [5.329, 0.082, 6.484], [9.758, 3.757, 11.623], [7.97, 1.132, 6.756], [10.423, 5.112, 7.988], [2.134, 8.416, 11.538], [7.001, 7.015, 20.459], [9.214, 5.751, 19.341], [5.732, 7.095, 24.591], [9.277, 5.003, 14.621], [4.321, 3.792, 20.983], [7.124, 3.966, 20.878], [2.021, 0.459, 20.933], [1.696, 7.153, 20.57], [8.494, 1.844, 22.829], [1.774, 8.84, 24.217], [4.36, 0.092, 23.118], [1.34, 9.148, 18.92], [9.608, 3.594, 23.118], [0.505, 1.771, 20.547], [5.772, 5.338, 22.635], [1.682, 9.647, 15.818], [7.179, 9.932, 19.936], [4.965, 0.966, 16.517], [8.174, 7.09, 24.643], [2.922, 0.091, 24.642], [3.245, 5.342, 22.83], [7.641, 5.924, 16.544], [0.481, 7.093, 24.589], [2.065, 3.112, 20.408], [5.732, 3.591, 24.593], [0.524, 8.84, 22.632], [2.922, 3.591, 24.645], [1.774, 5.341, 24.217], [8.173, 0.091, 24.641], [7.026, 8.84, 24.218], [7.936, 1.955, 18.785], [1.774, 1.839, 24.217], [9.931, 6.809, 17.005], [0.522, 5.342, 22.631], [9.648, 0.254, 20.905], [8.875, 10.438, 18.955], [4.436, 7.069, 21.103], [3.245, 1.843, 22.829], [8.496, 8.841, 22.828], [8.494, 5.342, 22.827], [7.851, 6.973, 18.543], [4.413, 10.379, 21.032], [1.23, 5.272, 18.952], [0.05, 1.329, 18.68], [8.173, 3.593, 24.645], [5.772, 1.833, 22.635], [0.563, 7.178, 18.781], [0.522, 1.832, 22.633], [2.552, 5.782, 15.611], [9.236, 8.361, 19.001], [7.025, 1.84, 24.219], [2.506, 9.06, 20.584], [1.413, 0.34, 17.493], [2.495, 5.144, 20.366], [8.477, 3.84, 19.533], [5.735, 5.321, 20.506], [4.359, 3.593, 23.121], [3.674, 1.738, 20.25], [2.922, 7.091, 24.643], [5.773, 8.839, 22.635], [1.808, 1.8, 16.11], [9.61, 0.092, 23.116], [7.025, 5.341, 24.219], [3.245, 8.841, 22.828], [0.482, 3.593, 24.587], [4.36, 7.093, 23.118], [5.732, 0.092, 24.591], [0.481, 0.092, 24.589], [9.794, 3.368, 20.936], [5.777, 8.738, 20.374], [2.206, 7.079, 17.295], [9.61, 7.092, 23.116], [4.082, 7.311, 17.968], [9.423, 0.609, 14.277], [0.926, 4.741, 16.187], [4.592, 6.45, 16.193], [6.409, 1.522, 17.62], [5.997, 7.824, 18.283], [7.228, 8.003, 13.986], [3.639, 2.22, 15.791], [1.398, 6.87, 14.403], [8.422, 6.775, 12.593], [9.157, 3.78, 17.409], [5.351, 1.852, 19.037], [6.662, 3.008, 16.545], [10.263, 6.376, 13.477], [9.652, 5.112, 16.387], [10.346, 9.604, 15.231], [7.282, 10.49, 17.361], [2.911, 1.16, 18.556], [9.9, 10.134, 17.066], [4.048, 5.587, 19.075], [2.994, 4.73, 13.993], [3.947, 8.86, 19.196], [4.024, 4.048, 16.481], [6.63, 4.992, 18.642], [9.42, 8.133, 14.307], [5.883, 4.883, 16.768]]}, "structure_after_r2SCAN": {"cell_angstrom": [10.5, 10.5, 30.0], "elements": "O O O O Si O O Si O O O Si O O Si O O Si O O O O O O O O O O Si O Si O Si O O Si O Si O O O O Si O Si O O Si O O Si Si Si O O Si O O O O O Si Si O Si Si O Si Si Si O O O O O O O O O O O Hf Hf O Hf Hf O O O O O O O O O O O O O Hf O Hf O Hf O O O Hf O O O O Hf O O O O O Hf O Hf O Hf Hf Hf Hf Hf Hf Hf Hf O O O Hf Hf O O Hf O O O Hf O Hf Sn O O O W O Sn Sn O O O O O Sn W Sn O O O O O O O O O Sn", "tags": "10111101010011110011001101001001100010001001010101010111000000010100100111211111222121211122212122222212121112221111221211211111212212222222111211111111111111111111111111", "positions_angstrom": [[1.488, 2.024, 9.913], [8.316, 8.392, 5.534], [4.234, 7.048, 11.563], [2.524, 0.607, 11.841], [2.768, 1.933, 10.927], [8.242, 4.348, 11.965], [6.318, 6.711, 5.355], [3.662, 3.79, 13.105], [1.421, 1.264, 5.609], [4.123, 1.635, 10.084], [6.534, 1.057, 6.034], [5.37, 5.598, 6.047], [4.209, 9.478, 10.317], [4.335, 5.16, 9.734], [7.467, 10.042, 11.139], [0.237, 5.033, 12.238], [9.181, 1.003, 5.675], [1.27, 0.757, 8.906], [8.526, 0.65, 11.638], [10.187, 2.421, 12.374], [0.269, 9.429, 5.81], [5.67, 9.144, 5.842], [6.885, 9.247, 12.392], [3.186, 7.419, 9.181], [2.613, 5.385, 7.65], [4.872, 4.604, 12.367], [7.86, 4.992, 8.211], [8.038, 2.604, 7.392], [4.956, 5.656, 11.154], [3.978, 0.631, 5.81], [2.709, 4.539, 6.266], [8.98, 6.176, 10.132], [3.446, 8.103, 10.636], [3.137, 3.019, 6.563], [5.168, 0.045, 8.107], [8.206, 8.943, 8.434], [1.07, 9.992, 9.868], [0.126, 0.5, 6.192], [1.202, 4.577, 5.673], [2.591, 0.856, 7.979], [2.787, 3.235, 11.85], [9.595, 8.329, 7.855], [6.825, 8.054, 6.116], [6.492, 6.069, 10.95], [2.78, 1.459, 6.478], [6.365, 0.428, 10.376], [8.992, 4.563, 5.872], [7.998, 5.85, 11.384], [10.44, 6.802, 5.881], [4.185, 2.546, 14.01], [10.389, 5.257, 6.354], [1.491, 9.928, 11.45], [3.793, 6.082, 8.49], [0.251, 10.157, 12.444], [9.725, 3.724, 10.028], [9.689, 0.904, 12.706], [3.939, 5.173, 5.378], [8.042, 10.459, 7.868], [7.034, 8.044, 7.745], [0.086, 0.824, 7.805], [4.993, 6.322, 7.447], [9.786, 8.22, 6.24], [7.77, 4.099, 6.861], [8.129, 9.013, 10.038], [9.235, 4.966, 9.08], [4.935, 0.281, 9.686], [6.305, 4.276, 6.203], [5.329, 0.082, 6.484], [9.782, 3.827, 11.673], [7.97, 1.132, 6.756], [10.423, 5.112, 7.988], [2.132, 8.452, 11.546], [6.798, 7.244, 20.571], [9.058, 5.993, 19.435], [5.532, 7.325, 24.742], [9.157, 5.231, 14.715], [4.126, 4.019, 21.127], [6.953, 4.214, 20.999], [1.821, 0.675, 21.082], [1.481, 7.362, 20.695], [8.295, 2.073, 22.98], [1.575, 9.07, 24.368], [4.161, 0.322, 23.269], [1.136, 9.365, 19.064], [9.408, 3.823, 23.269], [0.313, 1.996, 20.704], [5.573, 5.568, 22.786], [1.533, 9.774, 15.987], [6.995, 10.166, 20.1], [4.798, 1.147, 16.689], [7.974, 7.319, 24.794], [2.722, 0.321, 24.793], [3.046, 5.572, 22.981], [7.462, 6.142, 16.678], [0.281, 7.323, 24.74], [1.865, 3.36, 20.616], [5.532, 3.821, 24.744], [0.324, 9.069, 22.783], [2.723, 3.821, 24.796], [1.574, 5.571, 24.368], [7.974, 0.32, 24.792], [6.827, 9.07, 24.37], [7.761, 2.177, 18.939], [1.575, 2.069, 24.368], [9.808, 7.009, 17.084], [0.323, 5.572, 22.782], [9.446, 0.476, 21.033], [8.694, 10.652, 19.091], [4.226, 7.308, 21.245], [3.045, 2.072, 22.98], [8.297, 9.07, 22.979], [8.294, 5.572, 22.978], [7.637, 7.19, 18.652], [4.212, 10.604, 21.168], [1.085, 5.476, 19.057], [-0.13, 1.526, 18.816], [7.973, 3.823, 24.796], [5.573, 2.063, 22.786], [0.363, 7.39, 18.892], [0.322, 2.062, 22.784], [2.442, 5.886, 15.69], [9.027, 8.585, 19.07], [6.825, 2.069, 24.37], [2.297, 9.272, 20.764], [1.242, 0.52, 17.697], [2.303, 5.379, 20.552], [8.311, 4.065, 19.646], [5.544, 5.562, 20.664], [4.16, 3.822, 23.272], [3.495, 1.978, 20.423], [2.723, 7.321, 24.794], [5.573, 9.069, 22.786], [1.702, 1.798, 16.123], [9.411, 0.322, 23.267], [6.826, 5.571, 24.37], [3.045, 9.071, 22.979], [0.282, 3.823, 24.738], [4.16, 7.323, 23.27], [5.533, 0.322, 24.742], [0.282, 0.321, 24.74], [9.601, 3.596, 21.058], [5.564, 8.974, 20.524], [2.022, 7.254, 17.418], [9.411, 7.322, 23.267], [3.89, 7.507, 18.113], [9.365, 0.708, 14.274], [0.804, 4.875, 16.316], [4.42, 6.606, 16.352], [6.224, 1.721, 17.797], [5.79, 8.066, 18.417], [7.188, 8.034, 13.934], [3.527, 2.383, 15.858], [1.326, 6.991, 14.484], [8.443, 6.887, 12.556], [8.977, 4.007, 17.509], [5.171, 2.07, 19.216], [6.478, 3.198, 16.708], [10.226, 6.484, 13.504], [9.54, 5.313, 16.481], [10.177, 9.745, 15.33], [7.105, 10.693, 17.532], [2.692, 1.453, 18.719], [9.734, 10.332, 17.152], [3.851, 5.812, 19.248], [2.868, 4.775, 14.095], [3.722, 9.066, 19.338], [3.857, 4.201, 16.598], [6.44, 5.219, 18.78], [9.329, 8.232, 14.395], [5.729, 5.072, 16.895]]}, "run_times": ["melt and quench of 2 cells with the learned potential PET-MAD, 64 runs (170 atoms): 2,104 to 5,144 s each on 4 vCPUs (AMD EPYC, Intel Xeon).", "r²SCAN relaxation, 128 runs (170 atoms): 124 to 938 s each on 16 vCPUs (AMD EPYC, Intel Xeon).", "HSE06 single point, 3 runs (170 atoms): 432 to 1,078 s each on 16 vCPUs (AMD EPYC, Intel Xeon)."]}